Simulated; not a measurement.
{"formula": "Sc2RuSi2", "space_group": "C2/m", "property": "orbital make-up of the electronic states", "method": {"name": "r²SCAN, with Löwdin's projections of the states", "program": "our DFT code", "known_error": "In our tests on 61 crystals, our DFT code and VASP agreed within 0.05 eV on a centre and 1 point on a share nine times in ten, but another choice of orbitals often changes a share by 10 to 60% of itself, and typically moves a centre by 0.1 eV, or by 0.3 for an early metal's d and 0.7 for a metal's p."}, "notes": ["Our DFT code projects the states on free atoms' orbitals, made orthogonal by Löwdin's method, and our own script averages over energy, so counts and shares are approximate.", "A shell's centre is the mean energy of the middle 80% of its filled states, over all its element's atoms, and its marks are the means around their 10% and 90% points. Its count includes its share of the bonds, so a formally empty shell has one too.", "Energies are from the Fermi level, and states are counted down to −12 eV, or −17 for Sc 3d and Si 3p. A shell may have gaps between its marks, so its centre is a mean and needn't be a level. Weight in a distant band can pull a mark far out, and the centre too.", "Densities of states are of both spins, and are converged to about 5%, except beside narrow peaks and in dips. Those at the Fermi level are averaged over about 0.1 eV, so beside a steep edge they take in its tail.", "The rest of the states lies in shells that aren't named, such as most elements' outer s, or in no orbital, as between the atoms. Most metals' empty p shells aren't projected on, so their neighbours' counts and shares take in part of that weight.", "The d shell of Sc is wide enough to take in part of the neighbours' states, so its weight in the filled states and at the Fermi level can be too high."], "structure": {"cell": {"a": 10.064, "b": 4.072, "c": 9.494, "beta": 118.14}, "sites": [["Sc", "4i", 0.0038, 0, 0.1759], ["Sc", "4i", 0.1824, 0, 0.608], ["Ru", "4i", 0.27, 0, 0.1289], ["Si", "4i", 0.36, 0, 0.9358], ["Si", "4i", 0.4888, 0, 0.622]], "relaxed_in": "r²SCAN", "starting_structure": "a calculated one from the Materials Project"}, "values": {"filled_shells": {"Sc 3d": {"electrons_per_atom": 1.8, "centre_eV": -2.06, "lower_mark_eV": -6.0, "upper_mark_eV": -0.4}, "Ru 4d": {"electrons_per_atom": 7.5, "centre_eV": -2.77, "lower_mark_eV": -5.1, "upper_mark_eV": -1.0}, "Si 3p": {"electrons_per_atom": 3.1, "centre_eV": -3.33, "lower_mark_eV": -6.0, "upper_mark_eV": -1.1}}, "states_at_the_fermi_level_per_eV_per_atom": 0.55, "mean_states_per_eV_per_atom_in_ranges_from_the_fermi_level": {"−1.5 to 0 eV": 0.6, "−0.3 to 0 eV": 0.36, "0 to 0.3 eV": 0.64, "0 to 1.5 eV": 0.6}, "shares_at_the_fermi_level_percent": {"Sc 3d": 58, "Ru 4d": 19, "Si 3p": 14, "the rest": 9}, "states_at_the_fermi_level_per_eV_per_atom_of_its_element": {"Sc 3d": 0.8, "Ru 4d": 0.53, "Si 3p": 0.2}}, "ground_state": {"method": "r²SCAN", "program": "our DFT code", "energy_above_hull_meV_per_atom": 2, "magnetic_order": "none"}, "notes_on_the_results": {"notes": ["Within 1.5 eV of the Fermi level the density of states, per eV and atom and averaged over about 0.1 eV, is highest (0.81) at −1.00 eV. Within 1.5 eV of the Fermi level it is lowest (0.31) at −0.20 eV."]}, "run_times": {"this_property": ["Our DFT code, r²SCAN single point with density of states (10 atoms, 10×10×10 k-mesh, 18×18×18 k-mesh for the density of states): 2.1 min on 16 vCPUs (AMD EPYC)."]}}